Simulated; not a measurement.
{"formula": "Zr3GaO", "space_group": "Cmcm", "property": "relaxed structure and formation energy", "method": {"name": "r²SCAN", "program": "dft", "known_error": "On compounds other than oxides and halides in our tests, it missed measured formation enthalpies by 0.06 eV per atom and volumes by 1.6% on average. Its competing phases and elements may have used one too. Put on one zero, their energies agreed within 0.13 meV per atom in nine of ten, but about one magnetic run in fifty ended in another state."}, "notes": ["A learned potential took the relaxation's first steps, and DFT finished it. No distortion of lower symmetry was looked for, except any that an order of spins or orbitals brings, so the crystal may be unstable against one.", "The hull is built from a list of measured and predicted phases of these elements, in the same method. Most of those were relaxed by a learned potential and then loosely by DFT, which in a few left the potential's cell as it was.", "In our tests the cohesive energies of 22 transition metals missed by 0.4 eV per atom on average, and a compound carries its elements' errors in proportion.", "The states at the Fermi level are averaged over about 0.1 eV.", "A label such as Zr1 counts that element's sites, in the structure's order.", "The formation energy is relative to ω-Zr (lower in r²SCAN than its usual form), α-Ga and O₂ molecules.", "Our list of phases has no other structure of this formula, so none was compared."], "values": {"formation_energy_eV_per_atom": -1.504, "energy_above_hull_meV_per_atom": 0, "cohesive_energy_eV_per_atom": 6.05, "band_gap_eV": 0.0, "states_at_fermi_level_per_eV_per_atom": 0.47, "unenhanced_sommerfeld_coefficient_mJ_per_K2_per_mol_of_atoms": 1.12, "density_g_per_cm3": 7.04, "volume_Å3_per_atom": 16.95, "magnetic_order": "none", "dimensions_of_bonding": 3, "is_polar": false, "nearest_neighbours_Å": {"Zr–O": 2.26, "Zr–Ga": 2.77}, "neighbours": {"Zr1": "2 O at 2.26 Å (149° apart), 3 Ga (2 at 2.77 and 1 at 3.44 Å) and 10 Zr (4 at 3.23, 4 at 3.26 and 2 at 3.48 Å)", "Zr2": "2 O at 2.32 Å (97° apart), 3 Ga (2 at 2.81 and 1 at 2.91 Å) and 10 Zr at 3.08 to 3.48 Å", "Ga": "9 Zr (8 at 2.77 to 2.91 and 1 at 3.44 Å)", "O": "6 Zr (2 at 2.26 and 4 at 2.32 Å) [OZr₆ octahedron, angles 83 to 97°]"}, "shortest_distances_of_other_pairs_Å": {"Ga–Ga": 3.48}, "lowest_mixture_of_other_formulas": [{"formula": "Zr5Ga3O", "space_group": "P6_3/mcm", "share_of_atoms": 0.6, "formation_energy_eV_per_atom": -1.178, "structure_is_by_analogy": true}, {"formula": "Zr2O", "space_group": "P-31m", "share_of_atoms": 0.4, "formation_energy_eV_per_atom": -1.985, "structure_is_from": "OQMD"}], "energy_above_that_mixture_meV_per_atom": -2}, "structure": {"cell": {"a": 3.482, "b": 11.176, "c": 8.711}, "sites": [["Zr", "4c", 0, 0.0546, 0.25], ["Zr", "8f", 0, 0.368, 0.0502], ["Ga", "4c", 0, 0.7471, 0.25], ["O", "4a", 0, 0, 0]], "relaxed_in": "r²SCAN", "before_relaxation": {"source": "a calculated one from the Alexandria database", "space_group": "Cmcm", "cell": {"a": 3.501, "b": 11.233, "c": 8.776}, "sites": [["Zr", "4c", 0, 0.0539, 0.25], ["Zr", "8f", 0, 0.368, 0.0493], ["Ga", "4c", 0, 0.7476, 0.25], ["O", "4a", 0, 0, 0]]}}, "notes_on_the_results": {"notes": ["The relaxed crystal is itself among the listed phases, one from Alexandria.", "No lower state came from starting with parallel spins."]}, "run_times": {"relaxation_and_ground_state": ["The learned potential PET-MAD, first guess at the structure, which DFT may not use (10 atoms): 15 s on 4 vCPUs (Intel Xeon).", "r²SCAN single point, 5 runs (10 atoms): from 7 s to 18 s (both of those: 192 k-points, spin-polarised, light settings) on 4 vCPUs, summing to 74 s.", "r²SCAN relaxation (10 atoms, 288 k-points, 5 steps): 6 s on 16 vCPUs (AMD EPYC).", "r²SCAN single point with band energies (10 atoms, 288 k-points, bands at 238 k-points): 21 s on 4 vCPUs (AMD EPYC 9R45).", "Together these used 8.9 vCPU-minutes."]}}